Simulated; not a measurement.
{"property": "capture of carriers at a defect's level", "host": "α-quartz SiO₂", "formula": "SiO2", "space_group": "P3_221", "defect": "As on a site of Si next to F on a site of O", "symbol": "As_Si–F_O", "level": "(+1/0)", "method": "Every value is calculated by DFT, and not measured, in our plane-wave PAW DFT code. Each is under its method's name: the screened hybrid HSE06; DD-r²SCAN, which is r²SCAN with a share of 1/ε∞ = 0.417 of unscreened exact exchange; the middle-range hybrid HISS; or plain r²SCAN, whose gap is too narrow. The cell has 144 sites, on r²SCAN's lattice, with one mean-value k-point and smooth cutoffs centred on 510 eV (HSE06 and HISS) and 570 eV (DD-r²SCAN and r²SCAN). Each charge's start came from a search of many sites, shapes and spins in r²SCAN and HSE06, on an earlier build. HSE06 relaxed those starts. To find two states that a downhill path joins, one charge's structure is then given the other charge and relaxed. Each method relaxed both states at those spins, and followed each along the line through the minima, with closed shells kept unpolarised. Lower electronic states were searched for at both minima's structures, and not at the other points. The points take a looser SCF tolerance than the default, which moved a test's energy by under 0.2 meV. Where the carrier leaves its orbital on the defect, the difference of the two curves is extended as a straight line. Levels have Kumagai and Oba's correction (Phys. Rev. B 89, 195205), and count from that method's own band edges. The ions beyond the cell are added, as a second vibration that a point charge displaces, to the relaxation energies, Huang–Rhys factors, light, barriers and cross-sections. Cross-sections follow Alkauskas, Yan and Van de Walle (Phys. Rev. B 90, 075202), on each method's anharmonic curves. All take HSE06's electron–phonon coupling with the bands within 26 meV of the edge, uncorrected for the cell's charge, and a point charge's Sommerfeld factor at HSE06's harmonic mean mass. That analysis is by our own code. There is no spin–orbit coupling, dispersion term, vibrational entropy or narrowing of the gap by vibrations.", "lab_check": {"result": "This kind missed most of the marks that were set before it was compared with measurements. Only its levels passed. The figures are HSE06's, mostly for Si, Ge and GaN, and no gate oxide or silicon nitride was checked.", "levels": "Passed in HSE06 and DD-r²SCAN, and missed in the other two. 55 of 57 were found, and missed by 0.13 eV on average (10% of the gap), and by up to 0.67. DD-r²SCAN's missed by 0.13, HISS's by 0.18 and r²SCAN's by 0.28. Differences within a host missed by 0.14 eV, which is 90% of their mean size, though those over 0.2 eV had the right sign in 93% of pairs. The only three in oxides (Ga₂O₃ and ZnO) were all about 0.4 eV too shallow (34 to 71% of their depth). HSE06's gaps of GaN and AlN are 8% too narrow, and the other hybrids' 5 to 16% too wide. Oxides' gaps may be further off.", "relaxation_energies": "Missed. 20 were too large by 0.17 eV on average (53% of the measured mean), as an offset and not a factor, and the other hybrids' were larger still. In GaN about 0.07 eV of that comes from how the measured ones are defined. Changes within a host were good to 28%, and those over 0.1 eV had the right sign in 96% of pairs. Ten phonon energies were 37% too low, largely as they leave out the ions beyond the cell.", "light": "Missed. All 16 energies were too low, by 0.45 eV on average (17%; DD-r²SCAN's missed by 12% and HISS's by 11%) and by up to 1.3 in ZnO, though changes over 0.2 eV within a host all had the right sign. Ten widths in GaN were within 11% on average, but their order was unreliable.", "cross_sections": "Missed badly. 30 of 44 got a value. The 16 that release under three times their relaxation energy were off by a median factor of 10, and by up to 10⁵. The other 14 were off by a median factor of about 6,000, and by up to 10¹⁰ or more, nearly all too low, as were all 7 at attractive centres.", "barriers": "Missed. The cross-sections' own had a value for only 11, which missed by 0.02 eV on average, or as much as their size. Of the 16 classical barriers on the curves, 8 were under 0.1 eV, and the rest were 0.12 to 2.3 eV. So a high barrier or a small cross-section here doesn't show that the real capture is slow."}, "known_error": "A random sample, of 69 levels of 25 defects, was repeated in HSE06 in a cell about twice as large, at one k-point. In gaps over 2 eV the levels moved by 0.3% of the gap on average, the relaxation energies by 1.5% of their mean and the barriers by 5% of theirs. In narrower gaps those were 1.3%, 7% and 27%, the last mostly in a few cases. Cross-sections typically moved under twofold, but at worst by over 10⁵ (in Ge). By the later, fuller set of those repeats, about one in nine distances between the minima, and one in seven Huang–Rhys factors, moved by 10% or more. Searching 26 crossings in all coordinates changed their barriers by about 20% of their mean, and lowered 5 by over 0.1 eV. In a small cell, VASP's HSE06 repeated 172 sums of the two relaxation energies to 0.3% of their mean in the wider gaps, and to 0.5% in the narrower. In one more it ended in another electronic state, and was 55% higher. A barrier that rests on an extended curve is rough. Searching 61 defects again, with three times the random moves, found a lower state at 7 of their 183 stable charges (4%).", "definitions": "Q is the mass-weighted distance along the straight line from the higher charge's minimum (x = 0) to the lower's (x = 1). A charge's relaxation energy is its energy at the other's structure above its own minimum. Its phonon energy is from the cell's curvature along Q about that minimum, and its Huang–Rhys factor counts the phonons in its relaxation. A barrier on the curves is the least classical energy at which the two states meet, with the carrier at its band's edge. Tunnelling or a crossing off the line can make a real activation energy far lower, and a repulsive centre's field adds to it. Marcus's is (released − λ)²/4λ, for the mean relaxation energy λ, where the two are within twofold. A capture is inverted if it releases more than the final charge's relaxation energy. Light's energies are vertical ones, between the level and that band's edge. They're given where they lie in the gap and both charges keep the carrier on the defect, and don't show that it glows. A width is at half height, for a Gaussian. It takes one vibration along the line for all those in the cell, and so is narrower than they would give wherever soft and stiff ones both take part. A cross-section is for direct capture by many phonons alone, into one final structure, and is the coefficient over √(3kT/m), with the density-of-states mass. It leaves out capture through excited or hydrogen-like states, other vibrations, Auger capture and light, so a real one can be far larger. The carrier is taken to be in its band, though many oxides trap holes by themselves. A host's atom between the sites, with an empty site beside it, has sometimes just swung aside by about 1 Å, with its bonds whole. A small v is a vacancy.", "notes_with_values_in_HSE06_unless_they_name_another_method": ["Some of these results are doubtful; see the notes after them."], "band_gap_eV": {"HSE06": 7.82, "DD-r²SCAN": 10.58, "HISS": 8.97, "r²SCAN": 6.61}, "level_above_valence_band_eV": {"HSE06": 1.58, "DD-r²SCAN": 3.26, "HISS": 2.21, "r²SCAN": 0.78}, "distance_between_the_minima_u½Å": {"HSE06": 3.28, "DD-r²SCAN": 3.26, "HISS": 3.36, "r²SCAN": 3.23}, "longest_move_of_an_atom_Å": {"HSE06": 0.25, "DD-r²SCAN": 0.21, "HISS": 0.24, "r²SCAN": 0.26}, "part_of_each_relaxation_energy_from_ions_beyond_the_cell_eV": 0.33, "states": [{"charge": 1, "net_spin_μB": 1, "structure_in_HSE06": "One As lies between the sites, with 3 O at 1.67 to 1.71 Å. One F lies on a 2-fold site of O, with 1 Si at 1.58 Å. A 4-fold site of Si is empty, 1.23 Å from the As and 1.77 Å from the F. Those two atoms are 2.99 Å apart.", "relaxation_is_a_rough_one_from_an_extended_curve_in": "r²SCAN", "relaxation_energy_eV": {"HSE06": 1.19, "DD-r²SCAN": 1.35, "HISS": 1.32, "r²SCAN": 1.04}, "phonon_energy_meV": {"HSE06": 25, "DD-r²SCAN": 28, "HISS": 26, "r²SCAN": 24}, "Huang_Rhys_factor": {"HSE06": 36.0, "DD-r²SCAN": 40.0, "HISS": 40.0, "r²SCAN": 32.0}}, {"charge": 0, "net_spin_μB": 0, "structure_in_HSE06": "One As lies between the sites, with 3 O at 1.74 to 1.78 Å. One F lies 0.39 Å from a 2-fold site of O, with 1 Si at 1.57 Å. A 4-fold site of Si is empty, 1.37 Å from the As and 1.89 Å from the F. Those two atoms are 3.26 Å apart.", "relaxation_energy_eV": {"HSE06": 1.43, "DD-r²SCAN": 1.6, "HISS": 1.57, "r²SCAN": 1.31}, "phonon_energy_meV": {"HSE06": 30, "DD-r²SCAN": 33, "HISS": 31, "r²SCAN": 29}, "Huang_Rhys_factor": {"HSE06": 39.0, "DD-r²SCAN": 42.0, "HISS": 42.0, "r²SCAN": 36.0}}], "electron_capture": {"reaction": "As_Si–F_O(+1) + e⁻ → As_Si–F_O(0)", "centre": "attractive", "energy_released_eV": {"HSE06": 6.24, "DD-r²SCAN": 7.32, "HISS": 6.77, "r²SCAN": 5.82}, "barrier_on_the_curves_eV": {"HSE06": "over 2.5", "DD-r²SCAN": "over 2.5", "HISS": "over 2.5", "r²SCAN": "over 2.5"}, "Marcus's_barrier_eV": {"HSE06": "over 2.5", "DD-r²SCAN": "over 2.5", "HISS": "over 2.5", "r²SCAN": "over 2.5"}, "emitted_light_eV": {"HSE06": 4.81, "DD-r²SCAN": 5.72, "HISS": 5.19, "r²SCAN": 4.51}, "its_width_at_0_K_eV": {"HSE06": 0.64, "DD-r²SCAN": 0.68, "HISS": 0.67, "r²SCAN": 0.62}, "absorbed_light_that_frees_the_carrier_eV": {"HSE06": 7.43, "DD-r²SCAN": 8.67, "HISS": 8.09}, "doubts_on_the_cross_section": "In HSE06 the capture releases over three times its relaxation energy, where one vibration gives far too little, and other routes usually take over. An attractive centre often captures much faster through its hydrogen-like states.", "direct_multiphonon_cross_section_at_300_K_cm²": {"HSE06": "under 1e-24", "DD-r²SCAN": "under 1e-24", "HISS": "under 1e-24", "r²SCAN": "under 1e-24"}, "in_HSE06": {"coupling_eV_per_u½Å": 0.016, "coupling_taken_at": "As_Si–F_O(0)", "Sommerfeld_factor_at_300_K": 25.0}}, "hole_capture": {"reaction": "As_Si–F_O(0) + h⁺ → As_Si–F_O(+1)", "centre": "neutral", "energy_released_eV": {"HSE06": 1.58, "DD-r²SCAN": 3.26, "HISS": 2.21, "r²SCAN": 0.78}, "barrier_rests_on_an_extended_curve_in": "r²SCAN", "barrier_on_the_curves_eV": {"HSE06": 0.04, "r²SCAN": 0.02}, "Marcus's_barrier_eV": {"HSE06": 0.01, "DD-r²SCAN": 0.54, "HISS": 0.1, "r²SCAN": 0.03}, "emitted_light_eV": {"HSE06": 0.39, "DD-r²SCAN": 1.91, "HISS": 0.89}, "its_width_at_0_K_eV": {"DD-r²SCAN": 0.61, "HISS": 0.6}, "absorbed_light_that_frees_the_carrier_eV": {"HSE06": 3.01, "DD-r²SCAN": 4.86, "HISS": 3.78, "r²SCAN": 2.1}, "doubts_on_the_cross_section": "With the coupling at As_Si–F_O(0) instead, HSE06 gives 9e-18 cm².", "direct_multiphonon_cross_section_at_300_K_cm²": {"HSE06": 1.2e-16, "DD-r²SCAN": 1.5e-22, "HISS": 6.8e-18, "r²SCAN": 1.8e-16}, "its_range_among_the_hybrids_in_decades": 5.9, "in_HSE06": {"coupling_eV_per_u½Å": 0.0025, "coupling_taken_at": "As_Si–F_O(+1)", "Sommerfeld_factor_at_300_K": 1.0, "coefficient_at_300_K_cm³_per_s": 7e-10, "cross_section_cm²": {"150 K": 1.5e-16, "450 K": 1.1e-16}, "its_activation_energy_near_300_K_eV": -0.01}}, "agreement_between_methods": {"the_level_lies": {"in the gap's lower half": "HSE06, DD-r²SCAN, HISS and r²SCAN"}, "the_lower_barrier_on_the_curves_is": {"the hole's": "HSE06, DD-r²SCAN, HISS and r²SCAN"}, "the_electron's_capture_is": {"inverted": "HSE06, DD-r²SCAN, HISS and r²SCAN"}, "the_hole's_capture_is": {"inverted": "HSE06, DD-r²SCAN and HISS", "not inverted": "r²SCAN"}, "range_of_λ_among_the_hybrids_as_percent_of_its_mean": 12}, "atoms_in_HSE06": {"orbital_that_takes_the_carrier": "By Löwdin's projections at x = 0.5 and one k-point, which can make like atoms differ, it has 46% on As1 (mostly s), 15% on O1 (mostly p), 14% on O2 (mostly p) and 13% on O3 (mostly p), and 0% on the half of the atoms that is furthest from the defect.", "bonds_and_near_distances_that_change_most_Å_from_+1_to_0": ["O3–As1 1.704 → 1.777", "O2–As1 1.706 → 1.780", "O1–As1 1.666 → 1.738", "Si3–O2 1.669 → 1.617", "Si2–O3 1.670 → 1.619", "Si4–O1 1.643 → 1.601"], "columns": "atom | place at x = 0, in Å from the defect's middle | move to x = 1, in Å | moments at x = 0 and 1, in μB | Bader charges likewise", "nearest_atoms": ["As1 | 0.27 -1.25 0.57 | -0.08 -0.12 0.10 | 0.44 0.00 | 2.36 1.93", "F1 | -0.36 1.40 -0.66 | 0.13 0.16 -0.02 | 0.00 0.00 | -0.87 -0.87", "Si1 | -1.37 1.90 -1.76 | 0.06 0.02 0.01 | 0.00 0.00 | 3.36 3.36", "O1 | -1.09 -0.47 1.13 | -0.08 0.13 -0.20 | 0.14 0.00 | -1.37 -1.47", "O2 | 1.55 -0.16 0.85 | -0.09 0.00 0.07 | 0.14 0.00 | -1.34 -1.46", "O3 | 0.12 -1.38 -1.12 | 0.06 0.07 0.02 | 0.14 0.00 | -1.34 -1.46", "Si2 | 1.12 -2.50 -1.84 | -0.02 0.08 0.01 | 0.01 0.00 | 3.34 3.34", "Si3 | 2.69 -0.47 2.03 | -0.07 0.02 -0.01 | 0.01 0.00 | 3.34 3.34", "Si4 | -2.52 -0.35 1.93 | 0.04 0.05 -0.07 | 0.01 0.00 | 3.35 3.35"]}, "curves_in_HSE06": {"columns": "x | Q in u½Å | the cell's energy in eV above its own minimum, of As_Si–F_O(+1) | of As_Si–F_O(0). Brackets mark a point that the curve leaves out, as one charge's electrons are changing their state there or before it, and a dash one that wasn't obtained.", "points": ["-1.74 | -5.70 | 2.610 | 6.930", "-1.29 | -4.23 | 1.410 | 5.063", "-0.85 | -2.79 | 0.604 | 3.450", "-0.41 | -1.34 | 0.139 | 2.088", "0.00 | 0.00 | 0.000 | 1.094", "0.25 | 0.82 | 0.052 | 0.630", "0.50 | 1.64 | 0.211 | 0.286", "0.75 | 2.46 | 0.478 | 0.073", "1.00 | 3.28 | 0.854 | 0.000", "1.35 | 4.42 | 1.542 | 0.145", "1.71 | 5.59 | (2.338) | 0.602", "2.07 | 6.80 | – | 1.396", "2.47 | 8.10 | – | 2.590"]}, "host_crystal": {"primitive_cell_Å": ["4.9192 0.0000 0.0000", "-2.4596 4.2602 0.0000", "0.0000 0.0000 5.4160"], "supercell_matrix": [[-2, 1, 0], [-2, -3, 0], [2, 1, 2]], "nearest_image_Å": 13, "means_over_directions_in_r²SCAN": {"optical_permittivity": 2.4, "static_permittivity": 4.5, "mean_longitudinal_optical_phonon_meV": 124}, "masses_of_one_band_and_valley_in_HSE06": {"electron": {"density_of_states": 0.49, "harmonic_mean": 0.49}, "hole": {"density_of_states": 4.2, "harmonic_mean": 3.0}}}, "notes_on_the_results": {"notes_with_values_in_HSE06_unless_they_name_another_method": ["This As_Si–F_O(+1) lies 0.16 eV above the lowest that was found at that charge, and so is metastable. The level between the two charges' lowest states is at 1.74 eV from the valence band's edge.", "In As_Si–F_O(+1), As has left its site.", "As_Si–F_O(+1) is never the lowest charge (a negative U), by at least 0.06 eV: +2 and 0 are equal at 1.80 eV from the valence band's edge.", "In As_Si–F_O(0), As has left its site.", "A level that involves a strongly relaxed state can depend on the cell. "]}, "run_times": ["HSE06 relaxation and search for lower electronic states in our DFT code, 4 runs (144 atoms): 24 to 26 s each on one H100.", "HSE06 in our DFT code: both charges' relaxations, the points of both curves, and the searches for lower electronic states (144 atoms): 114 s on one H100.", "HSE06 relaxation of the perfect supercell, and band edges in the primitive cell, in our DFT code (144 atoms): 15 s on one H200.", "HSE06 electron–phonon couplings with the band edges in our DFT code (144 atoms): 112 s on one H100.", "DD-r²SCAN in our DFT code: both charges' relaxations, the points of both curves, and the searches for lower electronic states (144 atoms): 223 s on one H100.", "DD-r²SCAN relaxation of the perfect supercell, and band edges in the primitive cell, in our DFT code (144 atoms): 16 s on one H200.", "HISS in our DFT code: both charges' relaxations, the points of both curves, and the searches for lower electronic states (144 atoms): 242 s on one H100.", "HISS relaxation of the perfect supercell, and band edges in the primitive cell, in our DFT code (144 atoms): 24 s on one H200.", "r²SCAN in our DFT code: both charges' relaxations, the points of both curves, and the searches for lower electronic states (144 atoms): 616 s on 32 vCPUs (AMD EPYC 9755).", "r²SCAN relaxation of the perfect supercell, and band edges in the primitive cell, in our DFT code (144 atoms): 10 s on 32 vCPUs (AMD EPYC)."]}